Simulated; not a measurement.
{"title": "On bare hexagonal La₂O₃(0001), one La atom takes 2 acac", "sort": "removal by an acid", "process": "A model of a step in thermal atomic layer etching. Materials and reagents are varied systematically, so this pair needn't be a known or workable etch.", "surface": "bare hexagonal La₂O₃(0001). The reacting atom is one of the top La atoms, chosen for its low coordination. It starts with 6 O as neighbours.", "notation": "Each energy is that of its equation's right side less the left, so it's negative where energy is released. What isn't in square brackets is a gas. acac is acetylacetonate.", "series": [{"series": "On oxides, a metal atom takes 2 acac", "what_changes": "the surface", "here": "bare hexagonal La₂O₃(0001)"}, {"series": "On bare hexagonal La₂O₃(0001), one La atom takes 2 of an anionic ligand", "what_changes": "the ligand", "here": "acac"}, {"series": "On bare hexagonal La₂O₃(0001), one La atom takes one acac after another", "what_changes": "their number", "here": 2}], "method": {"slab": "The slab was cut from the bulk crystal, with 2 layers of five planes, of which the lowest is held. Its back is bare and relaxed. For this record DFT relaxed all but the 45 held atoms of the slab's 90 (La₃₆O₅₄), in a periodic cell of 11.79 by 11.79 Å at 120° (1.20 nm²) that is 30 Å high.", "dft": "Plane-wave PAW DFT in our DFT code, with a cutoff of 570 eV (around which the plane waves fade out), a 2×2 mesh of k-points shifted from Γ by 0.5 and 0.5 of a step, Gaussian smearing of 0.02 eV and a dipole correction. Each gas is one molecule in a box, at the same cutoff. Structures were converged on r²SCAN+rVV10's own forces, to 0.03 eV/Å unless a doubt says otherwise, by our optimiser, in which a learned potential only chooses the next point. Each energy is then a single point with a search for lower electronic states, magnetic ones included. The values in HSE06-D3(BJ), rev-vdW-DF2, RPBE and ωB97M-V are such single points on r²SCAN+rVV10's structures, and not those methods' own minima or saddles. RPBE has no dispersion term, so can put a state that dispersion binds, as it does a large adsorbed molecule, far too high.", "search": "Each changed surface was searched with the potential PET-MAD-S 1.6, learned from r²SCAN without spin, with D3(BJ) added, in 432 relaxations from random starts, short hot dynamics, ligands placed anew, hops of anions and hops of protons. Only forms in which every ligand is whole and bonded to the reacting atom, and no other metal atom has moved by over 1.6 Å, were counted. Those counts include a deeper search, from new starts and with more moves of anions, for the surface with 1 acac on its La atom and 1 H on its O atoms and the surface with 2 acac on its La atom and 2 H on its O atoms. More starts were then made from these states' forms and their relatives' (with other ligands, or more or fewer, on this slab or a like one), and most were first relaxed and ranked with a second learned potential. Such a start led DFT to the given form of [the surface with 2 acac on its La atom and 2 H on its O atoms]. This record's counts and times leave out that ranking, and the starts that weren't kept. Molecules' shapes and spins were searched with the learned potential OrbMol-v2. DFT relaxed the lowest one or few of each, and its own lowest is given. A lower form may exist."}, "known_errors": ["This sort missed our check against whether acetylacetone etches oxide powders continuously, a little or not at all, which tests only an order. Over 9 cases, the energy of an atom's whole removal from one flat face in r²SCAN+rVV10 put 7 of 20 like pairs (35%) in the measured order, where the mark was 75% and chance gives 50%. So these energies alone don't tell which oxides an acid etches. No other acid was tested. Split afterwards, 4 of 6 pairs of one valence were right, but only 3 of the other 14. The likely reason is that these energies lack the entropy of the gas that is used up, and so favour a metal that takes more ligands.", "A search with twice the effort and another seed led DFT to a form of one of the changed surfaces over 0.1 eV lower in 11 of 46 repeated cases (by up to 1.33 eV). Those repeats were made without any deeper search. On halides, slabs with 1.5 to 2.1 times the atoms changed 12 cases' energies by 0.076 eV on average (2.1% of their mean size), and by at most 0.22. VASP, on the same structures and where it found the same total moments, changed 26 cases' energies by 0.035 eV on average (1.3% of their mean size), and by at most 0.18. A finer k-mesh changed 24 cases' energies by 0.007 eV on average (0.2% of their mean size), and by at most 0.08.", "With two or more ligands on the atom, one search alone can miss a far lower form. ", "Molecules and crystals passed our check of the changes between like cases, against measured or tabulated enthalpies, which include the vibrations that these energies lack. r²SCAN+rVV10's mean errors, with their shares of the enthalpies' mean size, were 0.17 eV (5%) for 19 sublimations of halides, 0.10 eV (9%) for 13 gaseous dimers and adducts, 0.31 eV (33%) for 9 gas reactions that each exchange two to four F for Cl (half of it from InF₃ alone) and 0.33 eV (35%) for 4 reactions that form gaseous acetylacetonates. In the first two groups its values mostly lie above the enthalpies. On r²SCAN+rVV10's structures the four shares were 4, 8, 50 and 52% in HSE06-D3(BJ); 11, 10, 39 and 46% in rev-vdW-DF2; 43, 42, 41 and 53% in RPBE; 4, 5, 35 and 24% in ωB97M-V.", "Energies are electronic ones, extrapolated to no smearing, with no zero-point, thermal or entropy terms and no spin–orbit coupling. They hold for this slab and coverage, and the slab's size wasn't varied for this case.", "These are differences between minima. No barrier was calculated, nor any decomposition of the ligands, and each gas is the one written molecule, though some would condense or form larger ones."], "doubts": ["Some of these results are doubtful; see the notes after them."], "values": [{"quantity": "energy to take up the last ligand from its acid", "definition": "[the surface with 1 acac on its La atom and 1 H on its O atoms] + Hacac → [the surface with 2 acac on its La atom and 2 H on its O atoms]", "eV": {"r²SCAN+rVV10": -2.27, "HSE06-D3(BJ)": -2.37, "rev-vdW-DF2": -1.94, "RPBE": -0.63, "ωB97M-V": -2.46}, "agreement": "The 4 methods with dispersion agree on the sign, and span 0.52 eV, or 23% of r²SCAN+rVV10's value. RPBE, without dispersion, has the same sign as r²SCAN+rVV10."}], "states": {"about": "All of these are r²SCAN+rVV10's, unless a key names another method. An atom's number is its place in the cell, and a bonded neighbour is any atom within about 1.3 times the sum of the covalent radii. A slab's gap and edges are those of the whole thin slab at its k-points, surface states and underside included, so they aren't the material's own. Those points omit Γ, so they can overstate even the slab's gap, and serve only to compare states. The dipole is the whole cell's, and is positive where its positive end is on top. Numbers differ from state to state. Positions are those of the reacting atom, its ligands and their bonded neighbours, or of the atoms around a vacancy, with the vacuum along +z.", "each": [{"state": "the starting surface", "formula": "La₃₆O₅₄", "bonded_neighbours_Å": {"La78": "O87 2.35, O90 2.35, O86 2.35, O69 2.72, O70 2.72, O72 2.72"}, "bonds_that_tie_it_to_the_surface_Å": {"La78": [2.35, 2.35, 2.35, 2.72, 2.72, 2.72]}, "bader_charges_e": {"La78": 2.09}, "gap_eV": {"r²SCAN+rVV10": 4.45, "HSE06-D3(BJ)": 5.39}, "band_edges_from_the_vacuum_eV": {"r²SCAN+rVV10": {"highest_filled": -5.74, "lowest_empty": -1.29}, "HSE06-D3(BJ)": {"highest_filled": -6.37, "lowest_empty": -0.98}}, "dipole_e_Å": 0.01, "positions_Å": "O69 0.00 6.80 14.16; O70 1.96 10.20 14.16; O72 3.92 6.80 14.16; La78 1.96 7.94 15.67; O86 1.96 5.67 16.27; O87 0.00 9.07 16.27; O90 3.92 9.07 16.27"}, {"state": "the surface with 1 acac on its La atom and 1 H on its O atoms", "formula": "La₃₆C₅H₈O₅₆", "other_starts_relaxed_by_dft_lie_higher_by_eV": [0.0, 0.01, 0.05], "bonded_neighbours_Å": {"La78": "O87 2.31, O86 2.34, O90 2.34, O69 2.57, O72 2.90, O70 2.92, O91 2.97", "H105": "O84 0.96"}, "bonds_that_tie_it_to_the_surface_Å": {"La78": [2.31, 2.34, 2.34, 2.57, 2.9, 2.92]}, "ligands'_bonds_to_metal_atoms_Å": ["acac: O91–La77 2.96, O91–La78 2.97, O91–La81 2.60, O97–La81 2.58"], "rise_from_its_starting_place_Å": -0.03, "bader_charges_e": {"La78": 2.08, "O91": -1.27, "O97": -1.27, "sum over the ligands": -0.84}, "gap_eV": {"r²SCAN+rVV10": 2.98, "HSE06-D3(BJ)": 3.98}, "dipole_e_Å": 0.38}, {"state": "the surface with 2 acac on its La atom and 2 H on its O atoms", "formula": "La₃₆C₁₀H₁₆O₅₈", "other_starts_relaxed_by_dft_lie_higher_by_eV": [0.08, 0.08, 0.08, 0.1, 0.16], "bonded_neighbours_Å": {"La78": "8 O at 2.35 to 2.74", "H91": "O90 0.96", "H92": "O84 0.96"}, "bonds_that_tie_it_to_the_surface_Å": {"La78": [2.35, 2.36, 2.61, 2.72, 2.74]}, "ligands'_bonds_to_metal_atoms_Å": ["acac: O93–La78 2.59, O99–La75 2.72, O99–La78 2.58", "acac: O107–La76 2.68, O107–La78 2.73, O113–La75 2.82, O113–La76 2.68"], "rise_from_its_starting_place_Å": 0.07, "bader_charges_e": {"La78": 2.17, "O93": -1.27, "O99": -1.27, "O107": -1.27, "O113": -1.28, "sum over the ligands": -1.67}, "gap_eV": {"r²SCAN+rVV10": 2.74, "HSE06-D3(BJ)": 3.75}, "band_edges_from_the_vacuum_eV": {"r²SCAN+rVV10": {"highest_filled": -4.61, "lowest_empty": -1.87}, "HSE06-D3(BJ)": {"highest_filled": -5.22, "lowest_empty": -1.47}}, "dipole_e_Å": 0.65, "positions_Å": "O70 2.51 10.29 14.30; O72 4.21 7.11 14.31; La75 -1.81 7.86 15.74; La76 -0.04 11.39 15.86; La78 2.07 8.00 15.74; O84 -3.94 9.04 16.76; O86 1.98 5.67 15.34; O87 0.09 9.14 15.19; O90 4.17 9.16 16.75; H91 4.00 8.94 17.67; H92 -3.42 9.29 17.54; O93 3.10 6.67 17.70; C94 2.65 5.91 18.60; C95 3.63 4.93 19.21; C96 1.32 5.89 19.06; C97 0.23 6.59 18.51; C98 -1.07 6.62 19.26; O99 0.25 7.17 17.37; H100 3.37 4.66 20.23; H101 3.62 4.00 18.63; H102 4.64 5.34 19.16; H103 1.12 5.31 19.95; H104 -1.84 6.16 18.63; H105 -1.02 6.11 20.22; H106 -1.34 7.67 19.42; O107 1.42 9.92 17.56; C108 1.26 10.10 18.80; C109 2.47 9.91 19.68; C110 0.04 10.46 19.40; C111 -1.23 10.36 18.80; C112 -2.44 10.77 19.59; O113 -1.45 9.93 17.62; H114 2.78 8.86 19.61; H115 2.27 10.14 20.73; H116 3.29 10.53 19.32; H117 0.06 10.74 20.44; H118 -2.20 11.09 20.61; H119 -3.16 9.95 19.64; H120 -2.91 11.60 19.06"}, {"state": "Hacac", "formula": "C₅H₈O₂", "bonded_neighbours_Å": {"H1": "O8 1.03"}, "bader_charges_e": {"H1": 0.65, "O8": -1.2}}]}, "notes_on_the_results": {"doubts": ["In the surface with 2 acac on its La atom and 2 H on its O atoms the ligands come within 2.7 Å of their periodic images, so its energy is that of a crowded layer."]}, "run_times": ["r²SCAN+rVV10 relaxation in our DFT code, with the learned potential PET-MAD choosing the steps, 11 runs (90 to 120 atoms): 78 to 637 s each on 16 vCPUs (AMD EPYC, AMD EPYC 9755, Intel Xeon).", "r²SCAN+rVV10 single point in our DFT code, with a search for lower electronic states, 11 runs (90 to 120 atoms): 175 to 921 s each on 16 vCPUs (AMD EPYC, AMD EPYC 9755, Intel Xeon).", "search for low forms with the learned potential PET-MAD and D3(BJ), 6 runs (92 to 120 atoms): 1,068 to 3,766 s each on 16 vCPUs (AMD EPYC, Intel Xeon).", "search for low forms with the learned potential PET-MAD and D3(BJ) (90 atoms): 1,950 s on 32 vCPUs (AMD EPYC).", "rev-vdW-DF2 single point in our DFT code, with a search for lower electronic states, 3 runs (90 to 120 atoms): 117 to 389 s each on 16 vCPUs (AMD EPYC, AMD EPYC 9755, AMD EPYC 9R45).", "RPBE single point in our DFT code, with a search for lower electronic states, 3 runs (90 to 120 atoms): 113 to 355 s each on 16 vCPUs (AMD EPYC, AMD EPYC 9755, Intel Xeon).", "HSE06-D3(BJ) single point in our DFT code, with a search for lower electronic states (90 atoms): 36 s on one H200.", "ωB97M-V single point in our DFT code, with a search for lower electronic states (90 atoms): 90 s on one H200.", "HSE06-D3(BJ) single point in our DFT code, with a search for lower electronic states (105 atoms): 1,230 s on 16 vCPUs (AMD EPYC).", "a run of our DFT code that needed more memory (105 atoms): 3,832 s on 16 vCPUs (Intel Xeon).", "ωB97M-V single point in our DFT code, with a search for lower electronic states, 2 runs (105 to 120 atoms): 95 to 98 s each on one H100.", "HSE06-D3(BJ) single point in our DFT code, with a search for lower electronic states (120 atoms): 29 s on one H100.", "search for a molecule's low forms with the learned potential OrbMol-v2 (15 atoms): 105 s on 8 vCPUs (AMD EPYC).", "r²SCAN+rVV10 relaxation of a molecule in our DFT code, with the learned potential OrbMol-v2 choosing the steps (15 atoms): 28 s on 16 vCPUs (AMD EPYC).", "r²SCAN+rVV10 single point of a molecule in our DFT code, with a search for lower electronic states (15 atoms): 48 s on 8 vCPUs (AMD EPYC).", "rev-vdW-DF2 single point of a molecule in our DFT code, with a search for lower electronic states (15 atoms): 30 s on 8 vCPUs (AMD EPYC).", "RPBE single point of a molecule in our DFT code, with a search for lower electronic states (15 atoms): 18 s on 8 vCPUs (AMD EPYC).", "HSE06-D3(BJ) single point of a molecule in our DFT code, with a search for lower electronic states (15 atoms): 13 s on one H200.", "ωB97M-V single point of a molecule in our DFT code, with a search for lower electronic states (15 atoms): 21 s on one H200."]}